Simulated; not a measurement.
{"formula": "MgZnTe2", "space_group": "Pmn2_1", "property": "second-order optical susceptibility", "method": {"name": "r²SCAN perturbation theory to third order, for the electrons at low frequency with the ions held, on the structure from r²SCAN+rVV10", "program": "The DFT code, with our own scripts for the figures over directions", "known_error": "In our tests on 17 crystals with gaps over 1.5 eV in r²SCAN, a main entry was typically 15% from the one measured with infrared light and at worst 3 times it, in NaNO₂, and small entries were far rougher."}, "notes": ["The response has local fields but no excitons, and keeps r²SCAN's own gap, which is about 2.3 eV on its k-mesh, though a mesh can miss the band edges.", "d is half of χ⁽²⁾, in Voigt's notation with x, y and z along a, b and c. Symmetry, and Kleinman's at low frequency, gives the entries that aren't listed, and all change sign in the inverted crystal.", "A powder's d is Kurtz and Perry's root mean square over orientations, which ignores phase matching. The largest d is a size, without its sign.", "The values leave out spin–orbit coupling.", "The remaining notes are on the crystal's structure and ground state.", "The gap in r²SCAN+rVV10 is typically 20 to 30% too narrow, by our tests.", "With spin–orbit coupling a gap in r²SCAN+rVV10 is usually too narrow, so it needn't be nearer the real one than the gap without."], "caution": "The crystal's structure or ground state is in some doubt; see the notes after the results.", "structure": {"cell": {"a": 4.396, "b": 7.728, "c": 7.226}, "sites": [["Mg", "2a", 0, 0.086, 0], ["Zn", "2a", 0, 0.4233, 0.4981], ["Te", "2a", 0, 0.0997, 0.617], ["Te", "2a", 0, 0.4262, 0.1305]], "relaxed_in": "r²SCAN+rVV10", "starting_structure": "a calculated one from the Alexandria database"}, "values": {"powder_d_pm_per_V": 14.8, "largest_d_with_pump_and_harmonic_polarised_alike_pm_per_V": 29.8, "light_polarised_for_that_d": "along c", "d_pm_per_V": {"d33": -29.8, "d31": 13.9, "d32": 11.0}, "refractive_indices_for_light_polarised": {"along a": 2.495, "along b": 2.466, "along c": 2.516}, "miller_ratio_pm_per_V": 0.105}, "ground_state": {"method": "r²SCAN+rVV10", "program": "dft", "energy_above_hull_meV_per_atom": 21, "magnetic_order": "none"}, "notes_on_the_results": {"notes": ["Miller's ratio is the powder's d over the cube of the mean linear susceptibility. The run bounds its own numerical error at 0.01 pm/V in an entry of d.", "The remaining notes are on the crystal's structure and ground state.", "Another structure of this formula, one from Alexandria in space group I-42d, lies 5 meV per atom below the crystal."]}, "run_times": {"this_property": ["r²SCAN DFPT Raman tensors and χ⁽²⁾ with their ground state (8 atoms, 72 k-points, 420-point k-mesh for the density and further k-points of its own for the field's response): 15 min on 16 vCPUs (Intel Xeon)."]}}